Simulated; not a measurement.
{"formula": "NaAgAl2S4", "space_group": "I-42m", "property": "band gap", "method": {"name": "HSE06, without phonons or spin–orbit coupling, but for the values that name the coupling", "program": "dft", "known_error": "In our tests on 80 compounds of Cu or Ag, HSE06 missed the measured gap by 0.35 eV on average, and was usually too narrow."}, "notes": ["Coordinates of k are in the reciprocal axes of the conventional cell."], "structure": {"cell": {"a": 5.258, "c": 12.646}, "sites": [["Na", "2a", 0, 0, 0], ["Ag", "2b", 0, 0, 0.5], ["Al", "4d", 0, 0.5, 0.25], ["S", "8i", 0.2436, 0.2436, 0.3536]], "relaxed_in": "r²SCAN", "starting_structure": "a calculated one from the Alexandria database"}, "values": {"band_gap_eV": 3.22, "gap_type": "indirect", "valence_top_at": "zone-boundary point k = (0.5, 0.5, 0)", "conduction_bottom_at": "Γ", "least_direct_gap_eV": 3.3, "least_direct_gap_at": "Γ", "band_gap_with_spin_orbit_eV": 3.21}, "ground_state": {"method": "r²SCAN", "program": "dft", "energy_above_hull_meV_per_atom": 53, "band_gap_eV": 2.63, "magnetic_order": "none"}, "notes_on_the_results": {"notes": ["The gap with spin–orbit coupling is HSE06's, less the 0.01 eV that the coupling takes from the gap in r²SCAN on this structure."]}, "run_times": {"this_property": ["HSE06 single point with band energies (8 atoms, 75 k-points, bands at 5 k-points): 23 s on 16 vCPUs (Intel Xeon).", "r²SCAN+SOC single point with band energies (8 atoms, 75 k-points, with a search for the band edges over many further k-points): 28 s on 16 vCPUs (Intel Xeon).", "Together these used 14 vCPU-minutes.", "Of these, the runs added for a study of the band edges with spin–orbit coupling (methods run: r²SCAN+SOC) used 7.5 vCPU-minutes.", "A calculation may also rest on runs that weren't added for it."]}}